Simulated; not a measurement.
{"formula": "Ti4C3N", "space_group": "R-3m", "property": "Bader charges", "method": {"name": "r²SCAN, with Bader's analysis of the density", "program": "our DFT code", "known_error": "In our tests on over 100 crystals, our DFT code's and VASP's mean charges of an element differed by 0.01 e in the median, and by about 0.3 e at most, in perchlorates, where our DFT code's match a calculation with all the electrons."}, "notes": ["Sites are numbered by element in the order of the structure's list, and are given only where an element's atoms differ by 0.05 e or more.", "A Bader charge is not an oxidation state: in a salt it's usually smaller, and in an alloy it also counts how the atoms share the space.", "Our own script averages the atoms' charges, and gives any maximum of the density on a bond between two like atoms of a non-metal or metalloid to those atoms.", "Electrons between the atoms, as in an electride, count as an atom's unless the density has a maximum there."], "structure": {"cell": {"a": 3.044, "c": 29.805}, "sites": [["Ti", "6c", 0, 0, 0.1241], ["Ti", "6c", 0, 0, 0.3746], ["C", "3a", 0, 0, 0], ["C", "6c", 0, 0, 0.2487], ["N", "3b", 0, 0, 0.5]], "relaxed_in": "r²SCAN", "starting_structure": "a calculated one from the Materials Project"}, "values": {"mean_charges_e": {"Ti": 1.82, "C": -1.84, "N": -1.74}, "charges_of_unlike_sites_e": {"Ti1": 1.86, "Ti2": 1.78}, "mean_basin_volumes_Å3": {"Ti": 7.7, "C": 12.4, "N": 11.8}}, "ground_state": {"method": "r²SCAN", "program": "our DFT code", "energy_above_hull_meV_per_atom": 6, "magnetic_order": "none"}, "run_times": {"this_property": ["Our DFT code, r²SCAN single point with Bader charges (8 atoms, 1,024 k-points): 10 s on 4 vCPUs (AMD EPYC)."]}}